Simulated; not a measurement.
{"formula": "CuTeF6", "space_group": "P-1", "property": "band gap", "method": {"name": "HSE06, without phonons or spin–orbit coupling", "program": "dft", "known_error": "In our tests on 44 magnetic insulators of 3d metals, HSE06 missed the measured gap, mostly an edge of absorption, by 0.7 eV on average, and was usually too wide."}, "notes": ["Whether the gap is direct is judged in the zone of the magnetic cell, which is twice as large as the crystal's primitive cell and folds its bands.", "Excitations within a partly filled d shell can absorb light far below this gap.", "HSE06 with spin–orbit coupling isn't set up here for magnets.", "Spin–orbit coupling, which is left out, may change this gap.", "The remaining notes are on the crystal's structure and ground state.", "r²SCAN can choose the wrong magnetic order, or give one to a crystal that really has none."], "structure": {"cell": {"a": 5.199, "b": 5.235, "c": 5.59, "alpha": 62.84, "beta": 89.69, "gamma": 62.12}, "sites": [["Cu", "1a", 0, 0, 0], ["Te", "1f", 0.5, 0, 0.5], ["F", "2i", 0.1234, 0.1199, 0.2402], ["F", "2i", 0.2346, 0.1319, 0.7547], ["F", "2i", 0.395, 0.4842, 0.2586]], "relaxed_in": "r²SCAN", "starting_structure": "a calculated one from the Open Quantum Materials Database"}, "values": {"band_gap_eV": 2.66, "gap_type": "indirect", "least_direct_gap_eV": 2.98, "band_gap_with_spin_orbit_eV": null, "sizes_of_the_largest_moments_within_atomic_spheres_μB": {"Cu": 0.83}}, "ground_state": {"method": "r²SCAN", "program": "dft", "energy_above_hull_meV_per_atom": 119, "band_gap_eV": 0.26, "band_gap_with_spin_orbit_eV": 0.25, "magnetic_order": "antiferromagnetic"}, "notes_on_the_results": {"notes": ["The remaining notes are on the crystal's structure and ground state.", "The crystal's relaxation began in space group R-3 with 8 atoms in the primitive cell, and didn't keep that symmetry."]}, "run_times": {"this_property": ["HSE06 single point with band energies, 4 runs (16 atoms, 32 k-points, spin-polarised): from 42 s (bands at 2 k-points) to 48 s (bands at 14 k-points) on 16 vCPUs (AMD EPYC), summing to 3.0 min."]}}